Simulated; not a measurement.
{"formula": "Bi6ZrO12", "space_group": "R-3", "property": "phonon spectrum", "method": {"name": "harmonic phonons by finite displacements in r²SCAN", "program": "Our DFT code for the forces and phonopy 4.13 for the interpolation, with our own scripts for the force constants and sums", "known_error": "In our tests of r²SCAN, 11 of 136 crystals with a measured structure had an imaginary mode, and in 7 crystals whose lowest mode was at 20i to 73i cm⁻¹, VASP's lay within 9 cm⁻¹ of it."}, "notes": ["The force constants are from frozen waves at 4 distinct wavevectors, on a superlattice that is at least 13 Å across.", "The electrons are smeared by 0.15 eV, which weakens any anomaly that comes from the Fermi surface.", "The zone's boundary is listed only where a wave doubles the cell.", "The k-points can move a metal's low modes far: in our tests a denser mesh raised one by half in one metal, and made a large imaginary one real in another.", "The spectrum is that of this magnetic state, and weak moments that the real metal lacks could hide an instability.", "The dispersion's lines are in the reciprocal axes of the conventional cell, and run from Γ up to the wave that doubles the primitive cell. A point with * is interpolated, which is least sure for the lowest branches, and can make a real mode imaginary.", "A negative frequency is an imaginary one.", "Wavevectors q are in the reciprocal axes of the conventional cell. After ≡ comes the shortest equivalent one.", "The vibrations are calculated without spin–orbit coupling, which can shift them with such heavy atoms.", "The remaining notes are on the crystal's structure and ground state.", "Without a U, r²SCAN can turn an insulating oxide or halide with moments into a metal.", "r²SCAN can give a metal moments that are too large, or that the real one lacks, and can choose the wrong order."], "caution": "Some of these results are doubtful; see the notes after them.", "structure": {"cell": {"a": 10.237, "c": 9.611}, "sites": [["Bi", "18f", 0.0451, 0.2464, 0.6649], ["Zr", "3a", 0, 0, 0], ["O", "18f", 0.0395, 0.1898, 0.8827], ["O", "18f", 0.0378, 0.2056, 0.3824]], "relaxed_in": "r²SCAN", "starting_structure": "a calculated one from the Alexandria database"}, "values": {"has_imaginary_modes": true, "most_imaginary_frequency_cm-1": -209, "most_imaginary_at": "Γ", "highest_frequency_cm-1": 672, "optical_frequencies_at_gamma_cm-1": [-209, -99, -99, -40, -40, 68, 70, 70, 70, 71, 71, 83, 109, 109, 110, 110, 114, 134, 135, 135, 150, 150, 150, 170, 188, 191, 204, 204, 207, 207, 216, 216, 225, 225, 269, 270, 270, 289, 289, 309, 310, 320, 375, 375, 392, 407, 407, 420, 439, 478, 478, 504, 504, 672], "frequencies_at_zone_boundary_cm-1": {"q = (0, 1/2, 1) ≡ (1/2, 1/2, 0)": [-157, -74, -69, -7, 40, 43, 46, 58, 60, 66, 67, 73, 76, 84, 84, 98, 103, 107, 110, 116, 132, 137, 142, 142, 149, 163, 165, 166, 188, 191, 197, 215, 218, 223, 228, 240, 250, 256, 262, 266, 281, 283, 288, 318, 327, 363, 374, 385, 394, 417, 422, 459, 486, 489, 496, 501, 660], "q = (1/2, 0, 1/2)": [-155, -96, -66, 11, 48, 50, 50, 60, 66, 66, 73, 78, 78, 87, 92, 96, 100, 110, 114, 114, 126, 126, 128, 140, 154, 155, 164, 175, 183, 189, 198, 208, 218, 219, 231, 241, 253, 254, 259, 274, 280, 292, 302, 314, 323, 363, 376, 383, 400, 413, 435, 444, 480, 491, 492, 504, 666], "q = (0, 0, 3/2) ≡ (0, 1, 1/2)": [-143, -143, -110, 46, 53, 53, 54, 54, 69, 75, 75, 78, 79, 86, 86, 106, 106, 107, 107, 120, 138, 140, 140, 142, 148, 148, 170, 176, 176, 183, 194, 194, 208, 208, 213, 240, 240, 246, 277, 285, 285, 287, 287, 328, 341, 376, 376, 385, 385, 389, 425, 466, 491, 491, 496, 496, 657]}, "dispersion_cm-1": {"(ζ, 0, 0)": {"ζ = 0": [-209, -99, -99, -40, -40, 0, 0, 0, 68, 70, 70, 70, 71, 71, 83, 109, 109, 110, 110, 114, 134, 135, 135, 150, 150, 151, 170, 188, 191, 204, 204, 207, 207, 216, 216, 225, 225, 269, 270, 270, 289, 289, 309, 310, 320, 375, 375, 392, 407, 407, 420, 439, 478, 478, 504, 504, 672], "ζ = 3/4*": [-148, -126, -52, 34, 44, 50, 53, 62, 63, 68, 75, 79, 82, 86, 93, 99, 105, 110, 114, 121, 129, 134, 141, 147, 154, 157, 167, 174, 179, 181, 196, 205, 213, 223, 224, 232, 236, 259, 265, 274, 282, 286, 294, 323, 327, 365, 376, 386, 399, 409, 420, 460, 482, 489, 496, 504, 660], "ζ = 3/2": [-157, -74, -69, -7, 40, 43, 46, 58, 60, 66, 67, 73, 76, 84, 84, 98, 103, 107, 110, 116, 132, 137, 142, 142, 149, 163, 165, 166, 188, 191, 197, 215, 218, 223, 228, 240, 250, 256, 262, 266, 281, 283, 288, 318, 327, 363, 374, 385, 394, 417, 422, 459, 486, 489, 496, 501, 660]}, "(ζ, ζ, 0)": {"ζ = 0": [-209, -99, -99, -40, -40, 0, 0, 0, 68, 70, 70, 70, 71, 71, 83, 109, 109, 110, 110, 114, 134, 135, 135, 150, 150, 151, 170, 188, 191, 204, 204, 207, 207, 216, 216, 225, 225, 269, 270, 270, 289, 289, 309, 310, 320, 375, 375, 392, 407, 407, 420, 439, 478, 478, 504, 504, 672], "ζ = 1/3*": [-143, -115, -61, 23, 37, 42, 52, 56, 60, 63, 67, 74, 76, 82, 87, 100, 102, 106, 111, 119, 126, 131, 139, 143, 145, 159, 162, 179, 181, 194, 202, 212, 215, 217, 228, 233, 246, 260, 264, 269, 278, 286, 294, 312, 323, 363, 378, 384, 398, 412, 427, 453, 482, 489, 495, 503, 664], "ζ = 1/2": [-157, -74, -69, -7, 40, 43, 46, 58, 60, 66, 67, 73, 76, 84, 84, 98, 103, 107, 110, 116, 132, 137, 142, 142, 149, 163, 165, 166, 188, 191, 197, 215, 218, 223, 228, 240, 250, 256, 262, 266, 281, 283, 288, 318, 327, 363, 374, 385, 394, 417, 422, 459, 486, 489, 496, 501, 660]}, "(0, 0, ζ)": {"ζ = 0": [-209, -99, -99, -40, -40, 0, 0, 0, 68, 70, 70, 70, 71, 71, 83, 109, 109, 110, 110, 114, 134, 135, 135, 150, 150, 151, 170, 188, 191, 204, 204, 207, 207, 216, 216, 225, 225, 269, 270, 270, 289, 289, 309, 310, 320, 375, 375, 392, 407, 407, 420, 439, 478, 478, 504, 504, 672], "ζ = 3/4*": [-143, -143, 30, 30, 34, 54, 62, 63, 63, 71, 71, 91, 93, 93, 96, 96, 98, 98, 116, 116, 121, 147, 147, 148, 157, 157, 168, 180, 180, 187, 188, 188, 216, 223, 223, 245, 245, 245, 268, 268, 290, 294, 294, 323, 328, 371, 371, 398, 398, 411, 414, 457, 483, 483, 503, 503, 661], "ζ = 3/2": [-143, -143, -110, 46, 53, 53, 54, 54, 69, 75, 75, 78, 79, 86, 86, 106, 106, 107, 107, 120, 138, 140, 140, 142, 148, 148, 170, 176, 176, 183, 194, 194, 208, 208, 213, 240, 240, 246, 277, 285, 285, 287, 287, 328, 341, 376, 376, 385, 385, 389, 425, 466, 491, 491, 496, 496, 657]}}, "density_of_states": {"bin_width_cm-1": 40, "percent_of_modes": [3, 14, 13, 11, 8, 9, 8, 6, 2, 7, 4, 2, 7, 0, 0, 0, 2], "percent_imaginary": 5.8}, "mean_frequency_cm-1": null, "zero_point_energy_meV_per_atom": null, "vibrational_entropy_J_per_K_mol_atoms": null, "isochoric_heat_capacity_J_per_K_mol_atoms": null}, "ground_state": {"method": "r²SCAN", "program": "our DFT code", "energy_above_hull_meV_per_atom": 91, "magnetic_order": "ferromagnetic", "kind_of_order_is_decided_in_this_method": false}, "notes_on_the_results": {"notes": ["The imaginary modes weren't calculated again with more k-points, although too few can make one where the bands are steep.", "There are imaginary modes at 4 of the 4 wavevectors that were calculated. The lowest calculated mode is 209i cm⁻¹ at Γ. It has 97% of its kinetic energy on O, and moves the atoms mostly perpendicular to c. O moves furthest. So in r²SCAN the crystal would distort at 0 K, but that functional can invent such a mode in a magnetic metal. In our test it gave a stable ferromagnet (hcp Co) a mode of about 250i cm⁻¹ in two codes, where PBEsol has a real one at 266 cm⁻¹.", "The sums over the modes don't count as values, since they need every mode to be real. With every imaginary mode, which is 5.8% of all, taken as a real one of the same size, the sums over the zone give a mean frequency of 218 cm⁻¹, a zero-point energy of 40.6 meV per atom, and at 298 K an entropy of 31.6 and a heat capacity of 22.2 J/(K·mol of atoms). The lowest gap in the spectrum runs from 341 to 361 cm⁻¹.", "It's calculated as a metal, without LO–TO splitting, so if the real crystal has a gap, the top of each band of modes may be too low.", "The forces are those of its calculated ferromagnetic order at 0 K.", "The remaining notes are on the crystal's structure and ground state.", "The magnetic order is undecided, since the lowest states are too close to rank with confidence.", "The ground state's Fermi level lies about 0.3 eV below a gap of about 3.1 eV, with 2 holes between them for every 19 atoms.", "By the formula's charges, its Bi has a partly filled s shell, so in the real crystal those ions may split into two valences, and have no moments. In our tests the lowest forms of BaBiO₃, SrBiO₃ and BiO₂ had two Bi sites and no moments."]}, "run_times": {"this_property": ["Our DFT code, r²SCAN single point, 92 runs (spin-polarised): from 24 s (19 atoms, 160 k-points) to 4.9 min (38 atoms, 80 k-points) on 16 vCPUs (AMD EPYC), summing to 3.4 h.", "phonopy, phonon spectrum and thermal properties from given force constants (19 atoms): 2 s on 4 vCPUs (AMD EPYC).", "phonopy, phonon density of states from given force constants (19 atoms): 2 s on 4 vCPUs (AMD EPYC).", "phonopy, phonon dispersion from given force constants (19 atoms): 2 s on 4 vCPUs (AMD EPYC).", "Together these used 54 vCPU-hours."]}}